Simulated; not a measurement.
{"formula": "CaRu2Si2", "space_group": "Fddd", "property": "relaxed structure and formation energy", "method": {"name": "r²SCAN", "program": "dft", "known_error": "On alloys and other crystals with few anions or none in our tests, it missed measured formation enthalpies by 0.05 eV per atom and volumes by 1.5% on average. Its competing phases and elements may have used any of our builds. Put on one zero, their energies agreed within 0.13 meV per atom in nine of ten, but about one magnetic run in fifty ended in another state."}, "notes": ["A learned potential took the relaxation's first steps, and DFT finished it. No distortion of lower symmetry was looked for, except any that an order of spins or orbitals brings, so the crystal may be unstable against one.", "The hull is built from a list of measured and predicted phases of these elements, in the same method. Most of those were relaxed by a learned potential and then loosely by DFT, which in a few left the potential's cell as it was.", "In our tests the cohesive energies of 22 transition metals missed by 0.4 eV per atom on average, and a compound carries its elements' errors in proportion.", "The formation energy is relative to fcc Ca, hcp Ru and diamond Si."], "caution": "Some of these results are doubtful; see the notes after them.", "values": {"formation_energy_eV_per_atom": -0.751, "energy_above_hull_meV_per_atom": 35, "cohesive_energy_eV_per_atom": 5.55, "band_gap_eV": 0.0, "states_at_fermi_level_per_eV_per_atom": 0.19, "unenhanced_sommerfeld_coefficient_mJ_per_K2_per_mol_of_atoms": 0.45, "density_g_per_cm3": 5.41, "volume_Å3_per_atom": 18.32, "magnetic_order": "none", "dimensions_of_bonding": 3, "is_polar": false, "nearest_neighbours_Å": {"Ru–Si": 2.29, "Ca–Si": 3.22}, "neighbours": {"Ca": "10 Si (2 at 3.22, 4 at 3.43 and 4 at 3.52 Å) and 8 Ru (4 at 3.27 and 4 at 3.34 Å)", "Ru": "4 Si (2 at 2.29 and 2 at 2.36 Å), 3 Ru (2 at 2.91 and 1 at 2.98 Å) and 4 Ca (2 at 3.27 and 2 at 3.34 Å)", "Si": "4 Ru (2 at 2.29 and 2 at 2.36 Å), 5 Ca (1 at 3.22, 2 at 3.43 and 2 at 3.52 Å) and 2 Si at 3.22 Å"}, "lowest_mixture_of_other_formulas": [{"formula": "CaRuSi", "space_group": "P4/nmm", "share_of_atoms": 0.6, "formation_energy_eV_per_atom": -0.721, "structure_is_from": "OQMD"}, {"formula": "RuSi", "space_group": "P2_13", "share_of_atoms": 0.4, "formation_energy_eV_per_atom": -0.66, "structure_is_from": "the Materials Project"}], "energy_above_that_mixture_meV_per_atom": -55}, "structure": {"origin_choice": 2, "cell": {"a": 5.813, "b": 10.088, "c": 12.498}, "sites": [["Ca", "8a", 0.125, 0.125, 0.125], ["Ru", "16g", 0.125, 0.125, 0.5056], ["Si", "16f", 0.125, 0.4439, 0.125]], "relaxed_in": "r²SCAN", "before_relaxation": {"source": "a calculated one from the Alexandria database", "space_group": "Fddd", "origin_choice": 2, "cell": {"a": 5.777, "b": 10.148, "c": 12.669}, "sites": [["Ca", "8a", 0.125, 0.125, 0.125], ["Ru", "16g", 0.125, 0.125, 0.5065], ["Si", "16f", 0.125, 0.4434, 0.125]]}}, "notes_on_the_results": {"notes": ["The states at the Fermi level are averaged over about 0.1 eV. Its bands overlap so little that this average may be what gives it most of them, so they and the Sommerfeld coefficient are only rough.", "The crystal lies 35 meV per atom above another structure of this formula, one built by analogy with a form of CaRu₂Ge₂, in space group I4/mmm. That structure has a formation energy of −0.786 eV per atom and 16.9 Å³ per atom, and is listed with 5 atoms in its primitive cell. On its own mesh of k-points, that structure's gap is zero in r²SCAN.", "No lower state came from starting with parallel spins.", "It has no gap, as the valence and conduction bands overlap, by at least 0.17 eV.", "Its bands, in r²SCAN, touch or overlap only slightly, and that functional can close a real gap."]}, "run_times": {"relaxation_and_ground_state": ["The learned potential PET-MAD, first guess at the structure, which DFT may not use (10 atoms): 15 s on 4 vCPUs (AMD EPYC).", "r²SCAN single point, 5 runs (10 atoms): from 10 s (6×6×6 k-mesh, light settings) to 22 s (500 k-points) on 4 vCPUs (AMD EPYC), summing to 79 s.", "r²SCAN relaxation (10 atoms, 240 k-points, 5 steps): 8 s on 16 vCPUs (AMD EPYC).", "r²SCAN single point with band energies, 2 runs (10 atoms, 240 k-points): 10 s (bands at 230 k-points) and 26 s (bands at 813 k-points) on 16 vCPUs (AMD EPYC).", "r²SCAN single point with band energies, 2 runs (10 atoms, 240 k-points): 12 s (bands at 41 k-points) and 14 s (bands at 11 k-points) on 4 vCPUs (AMD EPYC).", "Together these used 20 vCPU-minutes."]}}